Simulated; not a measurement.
{"formula": "CuPtSe4", "space_group": "C2/m", "property": "Bader charges", "method": {"name": "r²SCAN+rVV10, with Bader's analysis of the density", "program": "our DFT code", "known_error": "In our tests on over 100 crystals, our DFT code's and VASP's mean charges of an element differed by 0.01 e in the median, and by about 0.3 e at most, in perchlorates, where our DFT code's match a calculation with all the electrons."}, "notes": ["A Bader charge is not an oxidation state: in a salt it's usually smaller, and in an alloy it also counts how the atoms share the space.", "Our own script averages the atoms' charges, and gives any maximum of the density on a bond between two like atoms of a non-metal or metalloid to those atoms.", "Electrons between the atoms, as in an electride, count as an atom's unless the density has a maximum there.", "The values leave out spin–orbit coupling."], "values": {"mean_charges_e": {"Cu": 0.49, "Pt": 0.14, "Se": -0.16}, "mean_basin_volumes_Å3": {"Cu": 11.9, "Pt": 17.6, "Se": 21.6}}, "structure": {"cell": {"a": 11.497, "b": 3.726, "c": 6.422, "beta": 122.63}, "sites": [["Cu", "2a", 0, 0, 0], ["Pt", "2d", 0, 0.5, 0.5], ["Se", "4i", 0.1259, 0, 0.444], ["Se", "4i", 0.357, 0, 0.0371]], "relaxed_in": "r²SCAN+rVV10", "starting_structure": "a calculated one from the Alexandria database"}, "ground_state": {"method": "r²SCAN+rVV10", "program": "our DFT code", "energy_above_hull_meV_per_atom": 63, "magnetic_order": "none"}, "run_times": {"this_property": ["Our DFT code, r²SCAN+rVV10 single point with Bader charges (6 atoms, 864 k-points): 12 s on 16 vCPUs (AMD EPYC)."]}}